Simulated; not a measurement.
{"formula": "Mn7CrO16", "space_group": "P2/m", "property": "Bader charges", "method": {"name": "r²SCAN+U (U = 1.7 eV on Mn and 1 eV on Cr), with Bader's analysis of the density", "program": "our DFT code", "known_error": "In our tests on over 100 crystals, our DFT code's and VASP's mean charges of an element differed by 0.01 e in the median, and by about 0.3 e at most, in perchlorates, where our DFT code's match a calculation with all the electrons."}, "notes": ["A Bader charge is not an oxidation state: in a salt it's usually smaller, and in an alloy it also counts how the atoms share the space.", "Our own script averages the atoms' charges, and gives any maximum of the density on a bond between two like atoms of a non-metal or metalloid to those atoms.", "The remaining notes are on the crystal's structure and ground state.", "In our tests on oxides, the gap in r²SCAN with a U missed measured ones by 0.5 eV on average, and was about as often too wide as too narrow.", "r²SCAN+U can choose the wrong magnetic order, or give one to a crystal that really has none."], "structure": {"cell": {"a": 5.719, "b": 5.713, "c": 8.088, "beta": 90.11}, "sites": [["Mn", "1a", 0, 0, 0], ["Mn", "1d", 0.5, 0, 0], ["Mn", "1f", 0, 0.5, 0.5], ["Mn", "4o", 0.2496, 0.2496, 0.7507], ["Cr", "1h", 0.5, 0.5, 0.5], ["O", "2m", 0.0283, 0, 0.765], ["O", "2m", 0.47, 0, 0.7651], ["O", "2n", 0.0289, 0.5, 0.7353], ["O", "2n", 0.4683, 0.5, 0.7365], ["O", "4o", 0.2488, 0.2794, 0.5161], ["O", "4o", 0.2499, 0.2207, 0.9859]], "relaxed_in": "r²SCAN+U (U = 1.7 eV on Mn and 1 eV on Cr)", "starting_structure": "a calculated one from the Materials Project"}, "values": {"mean_charges_e": {"Mn": 1.99, "Cr": 2.06, "O": -1.0}, "mean_basin_volumes_Å3": {"Mn": 6.8, "Cr": 6.9, "O": 13.1}}, "ground_state": {"method": "r²SCAN+U", "program": "our DFT code", "energy_above_hull_meV_per_atom": 93, "magnetic_order": "ferromagnetic"}, "run_times": {"this_property": ["Our DFT code, r²SCAN+U single point with Bader charges (24 atoms, 160 k-points, spin-polarised): 62 s on 16 vCPUs (AMD EPYC)."]}}